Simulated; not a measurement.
{"formula": "Sr2Mg2Bi3", "space_group": "C2/m", "property": "relaxed structure and formation energy", "method": {"name": "r²SCAN+rVV10", "program": "dft"}, "notes": ["A learned potential took the relaxation's first steps, and DFT finished it. No distortion of lower symmetry was looked for, except any that an order of spins or orbitals brings, so the crystal may be unstable against one.", "The values with spin–orbit coupling rest on a further run, with no atom moved. All the others leave it out. In our tests on four compounds of Pb, formation energies lay 0.12 eV per atom below measured enthalpies on average without the coupling, and 0.03 below with it.", "The hull is built from a list of measured and predicted phases of these elements, in the same method. Most of those were relaxed by a learned potential and then loosely by DFT, which in a few left the potential's cell as it was.", "Without spin–orbit coupling, which lowers free atoms of Tl, Pb, Bi and Po, the cohesive energy is too high.", "A label such as Sr1 counts that element's sites, in the structure's order.", "The formation energy is relative to fcc Sr (ferromagnetic in r²SCAN+rVV10, unlike the real metal; the moments lower that metal by about 8 meV per Sr atom), hcp Mg and rhombohedral Bi.", "Our list of phases has no other structure of this formula, so none was compared.", "Its two gaps alone don't show whether spin–orbit coupling has inverted the bands.", "Without spin–orbit coupling, the gap in r²SCAN+rVV10 of a compound of Pb, Bi or Po can be far wider than the real one, as it is in PbTe and Bi₂Te₃.", "With spin–orbit coupling a gap in r²SCAN+rVV10 is usually too narrow, unless the bands are inverted, so it needn't be nearer the real one than the gap without."], "caution": "Some of these results are doubtful; see the notes after them.", "values": {"formation_energy_eV_per_atom": -0.816, "energy_above_hull_meV_per_atom": 14, "cohesive_energy_eV_per_atom": 2.98, "band_gap_eV": 0.33, "gap_is_direct": false, "least_direct_gap_eV": 0.41, "density_g_per_cm3": 6.16, "volume_Å3_per_atom": 32.76, "magnetic_order": "none", "formation_energy_with_spin_orbit_eV_per_atom": -0.795, "band_gap_with_spin_orbit_eV": 0.07, "least_direct_gap_with_spin_orbit_eV": 0.07, "dimensions_of_bonding": 3, "is_polar": false, "nearest_neighbours_Å": {"Mg–Bi": 2.89, "Sr–Bi": 3.37}, "neighbours": {"Sr1": "7 Bi (1 at 3.44, 4 at 3.50 and 2 at 3.75 Å) and 3 Mg (1 at 3.76 and 2 at 3.82 Å)", "Sr2": "6 Bi at 3.37 to 3.42 Å and 5 Mg (2 at 3.93, 1 at 3.98 and 2 at 4.07 Å)", "Mg1": "4 Bi (1 at 2.93, 2 at 2.95 and 1 at 3.00 Å), 3 Mg (2 at 3.44 and 1 at 3.45 Å) and 3 Sr (1 at 3.76 and 2 at 3.93 Å)", "Mg2": "4 Bi (1 at 2.89, 2 at 2.93 and 1 at 3.00 Å), 2 Mg at 3.44 Å and 5 Sr (2 at 3.82, 1 at 3.98 and 2 at 4.07 Å)", "Bi1": "4 Mg (3 at 2.93 and 1 at 3.00 Å) and 3 Sr (2 at 3.37 and 1 at 3.38 Å)", "Bi2": "3 Mg (1 at 2.89 and 2 at 2.95 Å) and 4 Sr (1 at 3.42, 1 at 3.44 and 2 at 3.50 Å)", "Bi3": "1 Mg at 3.00 Å, 1 Bi at 3.03 Å and 6 Sr (2 at 3.40, 2 at 3.50 and 2 at 3.75 Å)"}, "lowest_mixture_of_other_formulas": [{"formula": "SrMg2Bi2", "space_group": "P-3m1", "share_of_atoms": 0.714, "formation_energy_eV_per_atom": -0.753, "structure_is_from": "the Materials Project"}, {"formula": "Sr11Bi10", "space_group": "I4/mmm", "share_of_atoms": 0.231, "formation_energy_eV_per_atom": -1.06, "structure_is_from": "the Materials Project"}, {"formula": "Sr2Bi3", "space_group": "Pnna", "share_of_atoms": 0.055, "formation_energy_eV_per_atom": -0.855, "structure_is_from": "the Materials Project"}], "energy_above_that_mixture_meV_per_atom": 14}, "structure": {"cell": {"a": 17.632, "b": 4.819, "c": 13.304, "beta": 125.75}, "sites": [["Sr", "4i", 0.1046, 0, 0.4544], ["Sr", "4i", 0.2348, 0, 0.8332], ["Mg", "4i", 0.0854, 0, 0.1576], ["Mg", "4i", 0.4587, 0, 0.1839], ["Bi", "4i", 0.1217, 0, 0.9691], ["Bi", "4i", 0.3408, 0, 0.6847], ["Bi", "4i", 0.4122, 0, 0.3682]], "relaxed_in": "r²SCAN+rVV10", "before_relaxation": {"source": "a calculated one from the Alexandria database", "space_group": "C2/m", "cell": {"a": 17.831, "b": 4.89, "c": 13.458, "beta": 125.85}, "sites": [["Sr", "4i", 0.1016, 0, 0.4509], ["Sr", "4i", 0.2353, 0, 0.8336], ["Mg", "4i", 0.0855, 0, 0.1581], ["Mg", "4i", 0.4587, 0, 0.1849], ["Bi", "4i", 0.1222, 0, 0.9691], ["Bi", "4i", 0.3393, 0, 0.6828], ["Bi", "4i", 0.4108, 0, 0.3684]]}}, "notes_on_the_results": {"notes": ["With a gap as narrow as this crystal's, r²SCAN+rVV10 can put the wrong valley lowest, as it does in Ge.", "The relaxed crystal is itself among the listed phases, one from Alexandria.", "No moments survive from a start with parallel spins.", "The band gap is indirect, from the zone-boundary point k = (1, 0, 0) to a point near k = (0.21, 0, 0.16). The least direct gap lies at a point near k = (0.27, 0, 0.14). Here k is in the reciprocal axes of the conventional cell."], "on_the_method": {"known_error": "On compounds with a large volume per atom in our tests, it missed measured formation enthalpies by 0.06 eV per atom and volumes by 1.7% on average. Its competing phases and elements may have used any of our builds. Put on one zero, their energies agreed within 0.13 meV per atom in nine of ten, but about one magnetic run in fifty ended in another state."}}, "run_times": {"relaxation_and_ground_state": ["The learned potential PET-MAD, first guess at the structure, which DFT may not use (14 atoms): 10 s on 4 vCPUs (Intel Xeon).", "r²SCAN+rVV10 single point, 2 runs (14 atoms): 21 s (30 k-points) and 40 s (24 k-points, spin-polarised) on 4 vCPUs (AMD EPYC).", "r²SCAN+rVV10 single point (14 atoms, 108 k-points): 11 s on 16 vCPUs (AMD EPYC).", "r²SCAN+rVV10 relaxation (14 atoms, 48 k-points, 6 steps): 16 s on 16 vCPUs (AMD EPYC).", "r²SCAN+rVV10 single point with band energies, 4 runs (14 atoms, 81 k-points): from 11 s (bands at 11 k-points) to 20 s (bands at 91 k-points) on 16 vCPUs (AMD EPYC), summing to 57 s.", "r²SCAN+rVV10+SOC single point with band energies, 2 runs (14 atoms, 30 k-points): 20 s (bands at 13 k-points) and 34 s (with a search for the band edges over many further k-points) on 16 vCPUs (AMD EPYC).", "Together these used 42 vCPU-minutes."]}}